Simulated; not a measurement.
{"formula": "CaGeO3", "space_group": "I4_1/a", "property": "point defect", "of": {"defect": "interstitial Ca"}, "method": {"name": "HSE06 supercell at one k-point, with the atoms held where r²SCAN left them after a search in PBEsol, and corrected for its size", "program": "VASP 6.6.1, with our DFT code for the band gap and the permittivities, and pydefect 0.10.1 for the correction"}, "notes": ["Charges from +2 to 0 were calculated, in a supercell of 80 atoms whose images lie 10.8 Å apart. There, at one mean-value k-point, away from Γ, VASP relaxed seven defect structures with PBEsol, and then, with r²SCAN, the best at each charge that the defect held. A relaxation stops, often at its first step in the second functional, once it is predicted to gain under 4 meV more in the first or 8 meV in the second, and that gain is counted. One that runs out of steps may have up to 50 meV left. The size correction (after Kumagai and Oba) uses a static permittivity of 10.0 to 10.4 by axis.", "Only its likeliest places were calculated, so a lower one may have been missed. Only the nearest neighbours are listed, so longer bonds may be left out.", "The remaining notes are on the crystal's structure and ground state.", "The measured crystal that matches it was made under high pressure, and may be only metastable at normal pressure.", "The gap in r²SCAN is typically 20 to 30% too narrow, by our tests."], "caution": "Some of these results are doubtful; see the notes after them.", "structure": {"origin_choice": 2, "cell": {"a": 12.519, "c": 12.363}, "sites": [["Ca", "8c", 0, 0, 0], ["Ca", "8e", 0, 0.25, 0.373], ["Ca", "16f", 0.1244, 0.0034, 0.2473], ["Ge", "4a", 0, 0.25, 0.125], ["Ge", "4b", 0, 0.25, 0.625], ["Ge", "8d", 0, 0, 0.5], ["Ge", "16f", 0.1266, 0.0148, 0.7429], ["O", "16f", 0.0305, 0.0666, 0.8292], ["O", "16f", 0.0406, 0.1468, 0.5346], ["O", "16f", 0.0423, 0.4569, 0.3606], ["O", "16f", 0.0677, 0.3332, 0.0331], ["O", "16f", 0.1391, 0.4739, 0.5563], ["O", "16f", 0.1717, 0.0384, 0.0503]], "relaxed_in": "r²SCAN", "starting_structure": "a measured one from the Crystallography Open Database"}, "values": {"host_band_gap_eV": 4.58, "stable_charges": null, "transition_levels": [{"charges": "+2/0", "above_valence_band_eV": null, "below_conduction_band_eV": null}]}, "ground_state": {"method": "r²SCAN", "program": "our DFT code", "energy_above_hull_meV_per_atom": 0, "magnetic_order": "none"}, "notes_on_the_results": {"notes": ["VASP then ran HSE06 on three of the defect's structures and on the perfect cell, with the atoms held. Those are the states that were stable in r²SCAN or might become so, and the hybrid hasn't tested any other charge. The valence-band top is the perfect cell's highest level, moved by r²SCAN's step from its k-point to the true top, and the gap of 4.6 eV is HSE06's by our DFT code.", "As the Fermi level rises through the gap, the defect's charge seems to go from +2 to 0. (+2/0) isn't settled: at a charge of +1, the study in r²SCAN, with self-interaction taken out, traps its electron, and the hybrid binds it less than that study does, and by under 0.6 eV if at all, on a structure from that study. Whatever that state's energy, the charges +2 and 0 cross 3.79 eV above the valence-band top and 0.79 eV below the conduction-band bottom. The charge of 0 may not be stable at all, since the state at a charge of +1 may lie lower. No negative state was found to be stable in the gap.", "Counting from the valence-band top, the study from r²SCAN's energies, in the same gap, has (+2/+1) at 3.53 eV; (+1/0) unsettled at 3.88 eV. That study's energy at a charge of +1 isn't plain r²SCAN's, whose self-interaction tends to spread a carrier. The trapped electron's energy is taken from its orbital, as calculated in the same structure without that carrier. Not all of that study's levels are settled.", "At a charge of +2, it has 5 O at 2.12 to 2.32 Å, and one Ge atom has moved 0.7 Å away from it. At a charge of 0, it has 6 O at 2.08 to 2.46 Å, and one Ge atom has moved 0.9 Å away from it.", "With self-interaction taken out, the study in r²SCAN traps an electron 1.05 eV from the conduction-band bottom, at a charge of +1. Methods can differ by half an eV or more on such a carrier, even on one structure.", "No run was made at a negative charge, since the search stops where PBEsol shows no level of the defect's own for more electrons, so such a state isn't ruled out.", "These further numbers aren't settled. A state at a charge of +1 isn't counted, since a carrier is bound less than in r²SCAN with its self-interaction taken out. If it is counted, then by HSE06's own states, at +2, +1 and 0, the metastable (+2/+1) lies 0.47 eV below the conduction-band bottom.", "HSE06 often makes so wide a gap too narrow, by a few tenths of an eV or, in the widest, by over 2 eV, so levels may lie further from one edge or both than is given, and one just inside the true gap may be missed."], "on_the_method": {"known_error": "This sort of defect wasn't checked systematically, but donors' levels deeper than 0.1 eV were 0.3 eV from measured ones on average, and anion vacancies' 0.5 eV."}}, "run_times": {"this_property": ["Our DFT code, r²SCAN single point (80 atoms, 16 k-points): 16 s on 16 vCPUs (AMD EPYC).", "Our DFT code, HSE06 single point (80 atoms, 4 k-points): 3.2 min on 32 vCPUs (AMD EPYC).", "Our DFT code, r²SCAN single point with band energies (80 atoms, 3×3×3 k-mesh, bands at 4 k-points): 24 s on 16 vCPUs (AMD EPYC).", "Our DFT code, r²SCAN DFPT Γ-point phonons, permittivity and Born charges with their ground state (80 atoms, 16 k-points, further k-points of its own for the field's response): 5.7 min on 16 vCPUs (AMD EPYC).", "pydefect, finite-size charge corrections, 15 runs: 2 to 3 s each on 4 vCPUs, summing to 33 s.", "Its runs, timed or not, include those on the perfect crystal, and the semilocal search for the defect's structures."]}}